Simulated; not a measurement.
{"formula": "RbKNaAs", "space_group": "P-3m1", "property": "effective masses", "method": {"name": "r²SCAN+rVV10 without spin–orbit coupling or phonons, as the bare bands' conductivity masses, averaged over each edge's carriers at 300 K", "program": "The DFT code and BoltzTraP2 26.3.1", "known_error": "In our tests against HSE06 with spin–orbit coupling, r²SCAN's mean masses were 8% off for the electrons of 12 semiconductors and 13% off for the holes of nine, which were mostly too light."}, "notes": ["A carrier's mass is the harmonic mean over directions.", "The distance to the next band is the least at one k-point, among the states within 0.1 eV of the edge.", "Spin–orbit coupling splits a degenerate valence top, and can make the holes' density-of-states mass lighter."], "caution": "The crystal's structure or ground state is in some doubt; see the notes after the results.", "values": {"electron_mass_mₑ": 0.16, "electron_masses_by_direction_mₑ": {"in the ab plane": 0.15, "along c": 0.18}, "electron_density_of_states_mass_mₑ": 0.15, "effective_density_of_conduction_states_at_300_K_per_cm3": 1.5e+18, "conduction_bottom_at": "Γ", "distance_to_the_next_conduction_band_eV": 2.05, "hole_mass_mₑ": 2.8, "hole_masses_by_direction_mₑ": {"in the ab plane": 2.5, "along c": 3.8}, "hole_density_of_states_mass_mₑ": 4.4, "effective_density_of_valence_states_at_300_K_per_cm3": 2.4e+20, "valence_top_at": "Γ", "distance_to_the_next_valence_band_eV": 0.0}, "structure": {"cell": {"a": 5.343, "c": 10.786}, "sites": [["Rb", "2d", "1/3", "2/3", 0.0894], ["K", "2d", "1/3", "2/3", 0.4174], ["Na", "2c", 0, 0, 0.2652], ["As", "2d", "1/3", "2/3", 0.7399]], "relaxed_in": "r²SCAN+rVV10", "starting_structure": "a calculated one from the Open Quantum Materials Database"}, "ground_state": {"method": "r²SCAN+rVV10", "program": "dft", "energy_above_hull_meV_per_atom": 0, "magnetic_order": "none"}, "notes_on_the_results": {"notes": ["Two bands meet at the valence top, to within 5 meV.", "The remaining notes are on the crystal's structure and ground state.", "At its size, the gap in r²SCAN+rVV10 is typically 20 to 40% too narrow, by our tests, and can be under half the real one."]}, "run_times": {"this_property": ["r²SCAN+rVV10 single point with band energies (8 atoms, 108 k-points, bands at 31 k-points): 14 s on 4 vCPUs (Intel Xeon).", "r²SCAN+rVV10 single point with band energies, 5 runs (8 atoms, 108 k-points): from 6 s (bands at 195 k-points) to 19 s (bands at 320 k-points) on 16 vCPUs, summing to 53 s.", "BoltzTraP2, band interpolation and Boltzmann transport (8 atoms, 6 bands, 504 irreducible k-points): 17 s on 4 vCPUs (AMD EPYC).", "Together these used 16 vCPU-minutes."]}}